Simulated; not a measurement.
{"formula": "La3RuPt", "space_group": "P2_1/c", "property": "Bader charges", "method": {"name": "r²SCAN, with Bader's analysis of the density", "program": "our DFT code", "known_error": "In our tests on over 100 crystals, our DFT code's and VASP's mean charges of an element differed by 0.01 e in the median, and by about 0.3 e at most, in perchlorates, where our DFT code's match a calculation with all the electrons."}, "notes": ["Sites are numbered by element in the order of the structure's list, and are given only where an element's atoms differ by 0.05 e or more.", "A Bader charge is not an oxidation state: in a salt it's usually smaller, and in an alloy it also counts how the atoms share the space.", "Our own script averages the atoms' charges, and gives any maximum of the density on a bond between two like atoms of a non-metal or metalloid to those atoms.", "Electrons between the atoms, as in an electride, count as an atom's unless the density has a maximum there.", "The values leave out spin–orbit coupling."], "caution": "The crystal's structure or ground state is in some doubt; see the notes after the results.", "structure": {"cell": {"a": 8.813, "b": 7.611, "c": 8.776, "beta": 106.27}, "sites": [["La", "4e", 0.0401, 0.0081, 0.2234], ["La", "4e", 0.2872, 0.6665, 0.1043], ["La", "4e", 0.3412, 0.2017, 0.0221], ["Ru", "4e", 0.0455, 0.1922, 0.5008], ["Pt", "4e", 0.4002, 0.5288, 0.8213]], "relaxed_in": "r²SCAN", "starting_structure": "a calculated one from the Alexandria database"}, "values": {"mean_charges_e": {"La": 1.14, "Ru": -1.6, "Pt": -1.83}, "charges_of_unlike_sites_e": {"La1": 1.09, "La2": 1.19, "La3": 1.14}, "mean_basin_volumes_Å3": {"La": 26.3, "Ru": 28.6, "Pt": 33.7}}, "ground_state": {"method": "r²SCAN", "program": "our DFT code", "energy_above_hull_meV_per_atom": 30, "magnetic_order": "none"}, "notes_on_the_results": {"notes": ["The remaining notes are on the crystal's structure and ground state.", "Another structure of this formula, one built by analogy with a form of La₃RuAg, in space group Pnma, lies 19 meV per atom below the crystal."]}, "run_times": {"this_property": ["Our DFT code, r²SCAN single point with Bader charges (20 atoms, 168 k-points): 47 s on 16 vCPUs (AMD EPYC)."]}}